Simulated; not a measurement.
{"series": "Permittivity and gap: anatase TiO₂ with 2 Ga for Ti and 2 M for Ti in 8 formula units, in the lowest arrangement found, stress-free", "what_changes": "M", "about": "These values are gathered from the members' own records, and the series may have further members that aren't given here. A pair of members is compared in the methods that have both. The methods disagree on it if two put it in opposite orders, each by more than any stated margin, and it's otherwise too close to tell if one is within that margin. Signs are counted likewise. A percentage is null where the mean size is within the margin. Agreement between methods doesn't show that they're right.", "quantities": [{"quantity": "1000 over the mean static permittivity", "methods_and_checks": ["DFT in VASP at 0 K, in small ordered cells, from structures that the learned potential PET-MAD proposed. Each functional has its own relaxations. A ferroelectric cell's permittivity is that of one frozen domain. So a dopant or strain that makes it more polar can lower it here, and yet raise it at room temperature, by bringing the Curie point nearer. No such permittivity has a check against measurements. Of the checks against measurements that bear on such cells, r²SCAN+rVV10 passed 1 and missed 3, as the members' records say. It missed the check of changes with doping and alloying. A doped cell is one arrangement in one shape of cell, either of which can decide the sign of a change."], "members": [{"member": "Sb", "note": "As the cell repeats, its added Sb and Ga atoms form endless rows of sites under 4 Å apart. By formal charges, its ions' shifts give a polarisation in µC/cm² of 2.3 in r²SCAN+rVV10, 1.8 in PBEsol and 1.8 in the LDA.", "r²SCAN+rVV10": 50.5, "PBEsol": 48.5, "LDA": 52.8}, {"member": "Ta", "note": "As the cell repeats, its added Ga and Ta atoms form endless sheets of sites under 4 Å apart.", "r²SCAN+rVV10": 33.1, "PBEsol": 30.9, "LDA": 35.5}], "agreement": {"margin": 0.5, "all methods": {"on_each_member's_sign": {"agree": 2, "disagree": 0}, "on_each_pair's_order": {"agree": 1, "disagree": 0}}, "PBEsol against r²SCAN+rVV10": {"on_each_member's_sign": {"agree": 2, "disagree": 0}, "on_each_pair's_order": {"agree": 1, "disagree": 0}, "mean_difference": -2.1, "mean_absolute_difference_as_percent_of_the_mean_size": 5.0, "mean_absolute_difference_in_changes_between_members_as_percent_of_their_mean_size": 1.1}, "LDA against r²SCAN+rVV10": {"on_each_member's_sign": {"agree": 2, "disagree": 0}, "on_each_pair's_order": {"agree": 1, "disagree": 0}, "mean_difference": 2.35, "mean_absolute_difference_as_percent_of_the_mean_size": 5.6, "mean_absolute_difference_in_changes_between_members_as_percent_of_their_mean_size": 0.6}}}, {"quantity": "the permittivity between fields of ±1 MV/cm along the most polarisable axis", "methods_and_checks": ["DFT in VASP at 0 K, in small ordered cells, from structures that the learned potential PET-MAD proposed. Each functional has its own relaxations. Of the checks against measurements that bear on such cells, r²SCAN+rVV10 passed none and missed 1, as the members' records say. A doped cell is one arrangement in one shape of cell, either of which can decide the sign of a change."], "members": [{"member": "Sb", "note": "As the cell repeats, its added Sb and Ga atoms form endless rows of sites under 4 Å apart.", "r²SCAN+rVV10": 20.4, "PBEsol": 21.8, "LDA": 19.9}, {"member": "Ta", "note": "As the cell repeats, its added Ga and Ta atoms form endless sheets of sites under 4 Å apart.", "r²SCAN+rVV10": 36.2, "PBEsol": 39.2, "LDA": 33.5}], "agreement": {"margin": 1.0, "all methods": {"on_each_member's_sign": {"agree": 2, "disagree": 0}, "on_each_pair's_order": {"agree": 1, "disagree": 0}}, "PBEsol against r²SCAN+rVV10": {"on_each_member's_sign": {"agree": 2, "disagree": 0}, "on_each_pair's_order": {"agree": 1, "disagree": 0}, "mean_difference": 2.2, "mean_absolute_difference_as_percent_of_the_mean_size": 7.8, "mean_absolute_difference_in_changes_between_members_as_percent_of_their_mean_size": 10.1}, "LDA against r²SCAN+rVV10": {"on_each_member's_sign": {"agree": 2, "disagree": 0}, "on_each_pair's_order": {"agree": 1, "disagree": 0}, "mean_difference": -1.6, "mean_absolute_difference_as_percent_of_the_mean_size": 5.7, "mean_absolute_difference_in_changes_between_members_as_percent_of_their_mean_size": 13.9}}}, {"quantity": "the gap, in eV", "methods_and_checks": ["DFT in VASP at 0 K, in small ordered cells, from structures that the learned potential PET-MAD proposed. Each functional has its own relaxations, but for the hybrids and any G₀W₀, which are on the r²SCAN+rVV10 structures. Of the checks against measurements that bear on such cells, HSE06 passed 1 and missed none, as the members' records say. A doped cell is one arrangement in one shape of cell, either of which can decide the sign of a change."], "members": [{"member": "Sb", "note": "As the cell repeats, its added Sb and Ga atoms form endless rows of sites under 4 Å apart.", "r²SCAN+rVV10": 3.22, "PBEsol": 2.75, "LDA": 2.77, "HSE06": 4.46, "dielectric-dependent hybrid": 4.67}, {"member": "Ta", "note": "As the cell repeats, its added Ga and Ta atoms form endless sheets of sites under 4 Å apart.", "r²SCAN+rVV10": 2.75, "PBEsol": 2.35, "LDA": 2.34, "HSE06": 3.9, "dielectric-dependent hybrid": 4.0}], "agreement": {"margin": 0.02, "all methods": {"on_each_member's_sign": {"agree": 2, "disagree": 0}, "on_each_pair's_order": {"agree": 1, "disagree": 0}}, "PBEsol against r²SCAN+rVV10": {"on_each_member's_sign": {"agree": 2, "disagree": 0}, "on_each_pair's_order": {"agree": 1, "disagree": 0}, "mean_difference": -0.435, "mean_absolute_difference_as_percent_of_the_mean_size": 14.6, "mean_absolute_difference_in_changes_between_members_as_percent_of_their_mean_size": 14.9}, "LDA against r²SCAN+rVV10": {"on_each_member's_sign": {"agree": 2, "disagree": 0}, "on_each_pair's_order": {"agree": 1, "disagree": 0}, "mean_difference": -0.43, "mean_absolute_difference_as_percent_of_the_mean_size": 14.4, "mean_absolute_difference_in_changes_between_members_as_percent_of_their_mean_size": 8.5}, "HSE06 against r²SCAN+rVV10": {"on_each_member's_sign": {"agree": 2, "disagree": 0}, "on_each_pair's_order": {"agree": 1, "disagree": 0}, "mean_difference": 1.19, "mean_absolute_difference_as_percent_of_the_mean_size": 40.0, "mean_absolute_difference_in_changes_between_members_as_percent_of_their_mean_size": 19.1}, "dielectric-dependent hybrid against r²SCAN+rVV10": {"on_each_member's_sign": {"agree": 2, "disagree": 0}, "on_each_pair's_order": {"agree": 1, "disagree": 0}, "mean_difference": 1.35, "mean_absolute_difference_as_percent_of_the_mean_size": 45.2, "mean_absolute_difference_in_changes_between_members_as_percent_of_their_mean_size": 42.6}}}]}